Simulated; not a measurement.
{"property": "formation energy and charge levels of a defect in a 2D semiconductor or insulator", "host": "monolayer MoS₂ (2H) under 4% biaxial tension", "formula": "MoS2", "defect": "I on a site of S", "symbol": "I_S", "series": ["Atoms on a site of S, in monolayer MoS₂ under 4% biaxial tension, with what is put in changing", "I_S in monolayer MoS₂, with the biaxial strain changing"], "method": "Plane-wave PAW DFT in our DFT code, on a free-standing monolayer that repeats only in its plane, with no symmetry and no vibrations. r²SCAN+rVV10 made 63 rough relaxations in a cell of 48 sites at one k-point, from different sites, remade bonds, random moves and net spins, and from the lowest neutral shapes among 120 relaxations in a learned potential. The search had no starts from the learned potential PET-MAD. In 3,051 other cases its starts gave a neutral form over 0.1 eV (4% of a typical gap) below the other first starts' in 1.0%, and such a form of another defect in 2.4%. That test covered only neutral states. r²SCAN+rVV10 relaxed the lowest few at each charge in the main cell of 108 sites at Γ, and HSE06, which has no dispersion here, relaxed the lowest few of those, and each charge's shape at the next. r²SCAN+rVV10 also tried HSE06's lowest. rev-vdW-DF2 relaxed only r²SCAN+rVV10's lowest, or failing that HSE06's. Each of these three functionals has its own lattice, which is strained and held. Forces were brought under 0.025 eV/Å. The charges from −2 to +2 were tried. The screened hybrid is a single point on HSE06's structure. It is r²SCAN with a share of exact exchange that follows the sheet's calculated screening, from 5% at short range to 100% at long range. Spin–orbit coupling is only in the values that name it, which are single points with any moment along the normal. Each listed charge's lowest state in the main cell was tested by our DFT code's search for lower electronic states. A charged cell is corrected to a lone defect by our own form of the dielectric-slab correction (after Komsa and others, Phys. Rev. X 4, 031044), with r²SCAN+rVV10's static polarisabilities and the far atoms' potentials.", "lab_check_and_known_error": "This kind missed its lab check for levels, sites and ionisation energies, and passed it for the type of doping. The levels were measured by tunnelling in Mo and W dichalcogenides on substrates, while these sheets are free, and are themselves uncertain by 0.1 to 0.35 eV. With spin–orbit shifts added, HSE06's one-electron levels missed 21 measured depths by 0.30 eV on average (14% of the gap, against a mark of 10%), mostly by being shallower, and ordered 87% of clearly different pairs rightly. Its charge transition levels missed 12 by 0.29 eV (15%), the screened hybrid's by 0.27 (14%), and both ordered only 55% rightly. HSE06 had the measured type of doping in 24 of 26 cases, and the site, shape or spin in 10 of 14, some of them measured on thicker crystals, and two hosts' ionisation energies missed by 3% on average. Before doubtful measurements were set aside those were 25 of 29, 10 of 15 and, for three hosts, 6%. No formation energy was checked against a measurement. In r²SCAN+rVV10, and mostly in Mo and W dichalcogenides, a cell about twice as large moved formation energies and levels by 0.02 eV on average (under 1% of the mean energy or gap), though a shallow carrier's can move by 0.2. In that functional VASP repeated 49 formation energies to 0.02 eV on average (0.7% of their mean size), and 99 levels to under 0.01 eV (0.3% of the gap). In 59 cases from across this kind, a search with three times the starts found an HSE06 state that was over 0.1 eV lower (4% of a typical gap) at 10 of 195 charges, by up to 0.85 eV, though at none in a Mo or W dichalcogenide.", "definitions": "A defect counts as named while its guests stay near their sites and no other atom leaves its own by most of a bond. Other defects of the same atoms, such as swaps, weren't searched in full. Charge transition levels are thermodynamic, between the lowest shapes and spins found at each charge, and include the weakly screened energy of charging a sheet in vacuum. Of the band gaps, only the screened hybrid's and G₀W₀'s have that energy too, so a level just beyond another method's edge (a negative depth) can be inside a free sheet's gap. The screened hybrid's depths can be a few tenths of an eV too large, as its gap is mostly wider than G₀W₀'s and lacks spin–orbit coupling. A substrate or a dielectric would narrow the gap, and make donors and acceptors shallower. A carrier spreads over the cell if its mean weight on the outer half of the atoms is over 60% of that on all. A charge that is only such a carrier isn't counted, and a method that doesn't hold a charge has no value for its levels. A defect that is positive at mid-gap acts as a donor, and one that is negative as an acceptor, while a neutral one may still be a deep trap. There two charges are given where a level lies within 0.1 eV, and a neutral defect's spread carrier counts as given up. The screening length is 2π times the in-plane polarisability. One-electron levels are Kohn–Sham eigenvalues above that method's valence band, aligned by the far atoms with no charge correction. They're among the ten bands on either side of the last filled one, less those that spread over the cell. Without spin or spin–orbit coupling each holds two electrons. HSE06's solid reservoirs have r²SCAN+rVV10's cells, which are scaled to its own minimum unless they hold layers, chains or molecules. In a limit that is rich in one of the host's elements, the monolayer sets the other's, and no further compound is considered. A method in which the monolayer is unstable against its elements has no such limits. Heights count from the bent sheet, and nearest atoms are in Å from the defect's middle, with z along the normal. Moments are Hirshfeld's. A small v is a vacancy.", "notes": ["At the charge +2, r²SCAN+rVV10 didn't hold a further hole at the defect.", "At the charge -1, r²SCAN+rVV10 didn't hold a further electron at the defect.", "At the charge -2, r²SCAN+rVV10 didn't hold a further electron at the defect."], "host_values": {"lattice_constants_Å": {"HSE06": [3.276], "r²SCAN+rVV10": [3.299], "rev-vdW-DF2": [3.297]}, "bonds_in_HSE06_Å": {"Mo–S": [2.42]}, "band_gap_eV": {"HSE06": 1.29, "screened hybrid": 1.76, "r²SCAN+rVV10": 0.88, "rev-vdW-DF2": 0.9, "r²SCAN+rVV10 with spin–orbit coupling": 0.88}, "valence_band_from_the_vacuum_eV": {"HSE06": -6.16, "screened hybrid": -6.36, "r²SCAN+rVV10": -5.9, "rev-vdW-DF2": -5.94, "r²SCAN+rVV10 with spin–orbit coupling": -5.9}, "static_screening_length_in_r²SCAN+rVV10_Å": 46.4, "formation_energy_eV_per_formula_unit": {"HSE06": -2.77, "r²SCAN+rVV10": -2.63, "rev-vdW-DF2": -2.54}}, "formation_energy_when_neutral_eV": {"caution": "Some of these results are doubtful; see the notes after them.", "from solid I (Cmce) and α-S": {"HSE06": 1.76, "r²SCAN+rVV10": 1.75, "rev-vdW-DF2": 1.8}, "on the two limits": "They are lower bounds, since a guest's own compounds with the host's elements may form first, which can raise them by several eV.", "Mo-rich, with I from solid I (Cmce)": {"HSE06": 0.37, "r²SCAN+rVV10": 0.43, "rev-vdW-DF2": 0.53}, "S-rich, with I from solid I (Cmce)": {"HSE06": 1.76, "r²SCAN+rVV10": 1.75, "rev-vdW-DF2": 1.8}, "notes_on_the_results": {"caution": ["The defect overlaps its images, so this value depends on the cell's size. In r²SCAN+rVV10 it moves by +0.15 eV from Γ to the zone's boundary. In r²SCAN+rVV10 and rev-vdW-DF2 a carrier spreads over the cell, unlike in HSE06."]}}, "charge_with_the_Fermi_level_at_mid_gap": {"HSE06": "+1", "screened hybrid": "+1", "r²SCAN+rVV10": "+1", "rev-vdW-DF2": "+1"}, "charges_stable_within_the_gap": {"HSE06": [1, 0], "screened hybrid": [1, 0]}, "charge_transition_levels": [{"transition": "(+1/0)", "caution": "Some of these results are doubtful; see the notes after them.", "from_the_vacuum_eV": {"HSE06": -5.39, "screened hybrid": -5.34, "r²SCAN+rVV10": -5.45, "rev-vdW-DF2": -5.43, "r²SCAN+rVV10 with spin–orbit coupling": -5.45}, "above_the_valence_band_eV": {"HSE06": 0.77, "screened hybrid": 1.02, "r²SCAN+rVV10": 0.46, "rev-vdW-DF2": 0.51, "r²SCAN+rVV10 with spin–orbit coupling": 0.45}, "below_the_conduction_band_eV": {"HSE06": 0.52, "screened hybrid": 0.74, "r²SCAN+rVV10": 0.42, "rev-vdW-DF2": 0.39, "r²SCAN+rVV10 with spin–orbit coupling": 0.42}, "notes_on_the_results": {"caution": ["The defect overlaps its images, so this value depends on the cell's size. In r²SCAN+rVV10 it moves by +0.15 eV from Γ to the zone's boundary. In r²SCAN+rVV10, rev-vdW-DF2 and r²SCAN+rVV10 with spin–orbit coupling a carrier spreads over the cell, unlike in HSE06."]}}], "agreement_of_the_methods": "HSE06, r²SCAN+rVV10 and rev-vdW-DF2 agree on the sign of the formation energy from the elements, and span 0.05 eV, or 3% of the largest. HSE06, screened hybrid, r²SCAN+rVV10 and rev-vdW-DF2 agree on its charge at mid-gap. From the vacuum, the 4 functionals' (+1/0) levels span 0.11 eV, or 9% of HSE06's gap.", "states": [{"charge": 1, "method": "HSE06", "net_spin_μB": 0, "structure": "One I lies 0.47 Å outwards from a site of S, with 3 Mo at 2.76 Å.", "Bader_charges_e": ["I -0.15"], "one_electron_levels_in_the_gap_eV": {"HSE06": [], "r²SCAN+rVV10 with spin–orbit coupling": []}, "charge_correction_eV": 0.75, "nearest_atoms": ["I 0.00 0.00 2.05", "Mo -1.70 0.98 0.12", "Mo 1.70 0.98 0.12", "Mo 0.00 -1.97 0.12", "S 0.00 0.00 -1.29", "S -1.68 2.91 1.57", "S 1.68 2.91 1.57", "S -3.36 0.00 1.57", "S -1.68 -2.91 1.57", "S 1.68 -2.91 1.57", "S 3.36 0.00 1.57"]}, {"charge": 0, "method": "HSE06", "net_spin_μB": 1, "structure": "One I lies 0.48 Å outwards from a site of S, with 3 Mo at 2.77 and 2.82 (×2) Å.", "largest_moments_μB": ["Mo 0.53", "Mo 0.52", "Mo -0.26", "Mo -0.08", "Mo -0.05", "Mo -0.05", "Mo 0.05"], "Bader_charges_e": ["I -0.20"], "one_electron_levels_in_the_gap_eV": {"HSE06": ["0.71: up, filled, 73% on Mo, 20% on S, 6% on I"], "r²SCAN+rVV10 with spin–orbit coupling": []}, "nearest_atoms": ["I 0.00 0.00 2.05", "Mo 0.00 -1.98 0.11", "Mo -1.77 0.97 0.09", "Mo 1.77 0.97 0.09", "S 0.00 0.01 -1.28", "S -1.68 -2.92 1.56", "S 1.68 -2.92 1.56", "S 1.69 2.90 1.55", "S -1.68 2.90 1.55", "S 3.38 -0.02 1.57", "S -3.38 -0.02 1.57"]}], "run_times": ["r²SCAN+rVV10 single point in our DFT code (48 atoms): 20 s on 4 vCPUs (AMD EPYC).", "r²SCAN+rVV10 rough relaxations of the search, up to eight in turn, in our DFT code, 16 runs (48 atoms): 27 to 2,945 s each on 4 vCPUs (AMD EPYC 9755).", "relaxations with a learned potential, and not DFT (48 atoms): 6 s on one shared H100.", "r²SCAN+rVV10 single point in our DFT code, 4 runs (108 atoms): 23 to 155 s each on 16 vCPUs (AMD EPYC, AMD EPYC 9755).", "r²SCAN+rVV10 relaxation in our DFT code, 8 runs (108 atoms): 99 to 489 s each on 16 vCPUs (AMD EPYC 9755, Intel Xeon 6975P-C, Intel Xeon Platinum 8259CL).", "HSE06 single point in our DFT code (108 atoms): 11 s on one H200.", "HSE06 relaxation in our DFT code, 2 runs (108 atoms): 18 to 53 s each on one H100.", "HSE06 search for a lower electronic state in our DFT code, 2 runs (108 atoms): 40 to 51 s each on one H100.", "r²SCAN+rVV10 search for a lower electronic state in our DFT code, 2 runs (108 atoms): 575 to 674 s each on 16 vCPUs (AMD EPYC 9755).", "screened hybrid single point in our DFT code (108 atoms): 22 s on one H200.", "screened hybrid single point with a search for a lower electronic state in our DFT code, 2 runs (108 atoms): 36 to 86 s each on one H100.", "rev-vdW-DF2 single point in our DFT code (108 atoms): 31 s on 16 vCPUs (AMD EPYC).", "rev-vdW-DF2 relaxation with a search for a lower electronic state in our DFT code, 2 runs (108 atoms): 114 to 376 s each on 16 vCPUs (AMD EPYC 9755).", "r²SCAN+rVV10 spin–orbit single point in our DFT code (108 atoms): 16 s on one H200.", "r²SCAN+rVV10 spin–orbit single point with a search for a lower electronic state in our DFT code, 2 runs (108 atoms): 16 to 49 s each on one H100."]}